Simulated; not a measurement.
{"series": "Reduction of Cu(II) with n × acetate, at a net charge of +2 − n, to Cu(I), with no proton", "what_changes": "the number of ligands, n", "about": "These values are gathered from the members' own records, and the series may have further members that aren't given here. A pair of members is compared in the methods that have both. The methods disagree on it if two put it in opposite orders, each by more than any stated margin, and it's otherwise too close to tell if one is within that margin. Signs are counted likewise. A percentage is null where the mean size is within the margin. Agreement between methods doesn't show that they're right.", "quantities": [{"quantity": "standard potential against the hydrogen electrode, in V, with 12 outer waters", "methods_and_checks": ["Single points in def2-TZVPD and SMD water, with any CCSD(T) in a local approximation (DLPNO) and near its basis limit, on B3LYP-D4's structures and vibrations of the lowest forms that a learned potential proposed, at 25 °C. Any CCSD(T) has ωB97M-V's outer waters. All methods share their arrangements, which scatter by about 6 kJ/mol a solute, so small differences between members may be chance. Against 76 potentials that were measured, or follow from measured constants, ωB97M-V's values with 12 outer waters were 0.20 V off on average (34% of their mean size), with a mean error of +0.12. The other methods' average misses were: PBE0-D3(BJ) 0.19, r²SCAN-D4 0.31, CCSD(T) 0.08 (on 12). Between like-charged cases that differ only in the ion or the ligand, the 104 changes were off by 35% of their measured mean size, and 96% of the 83 of 0.2 V or more had the right sign. Within one oxidation state, the 46 changes were off by 14% of their measured mean size, and 100% of the 35 of 0.2 V or more had the right sign. The check of ωB97M-V, whose marks were 0.3 V, 50% and 85%, was passed."], "members": [{"member": "n = 1", "note": "[Cu(C₂H₃O₂)(H₂O)₅]⁺ + e⁻ ⇌ [Cu(C₂H₃O₂)(H₂O)] + 4 H₂O.", "ωB97M-V": 0.17, "PBE0-D3(BJ)": 0.3, "r²SCAN-D4": 0.05}, {"member": "n = 2", "note": "[Cu(C₂H₃O₂)₂(H₂O)₃] + e⁻ ⇌ [Cu(C₂H₃O₂)₂]⁻ + 3 H₂O.", "ωB97M-V": 0.08, "PBE0-D3(BJ)": 0.2, "r²SCAN-D4": -0.11}, {"member": "n = 3", "note": "[Cu(C₂H₃O₂)₃(H₂O)₂]⁻ + e⁻ ⇌ [Cu(C₂H₃O₂)₃]²⁻ + 2 H₂O.", "ωB97M-V": -0.05, "PBE0-D3(BJ)": 0.04, "r²SCAN-D4": -0.18}], "agreement": {"margin": 0.05, "all methods": {"on_each_member's_sign": {"agree": 0, "disagree": 1, "too_close_to_tell": 2}, "on_each_pair's_order": {"agree": 3, "disagree": 0}}, "PBE0-D3(BJ) against ωB97M-V": {"on_each_member's_sign": {"agree": 2, "disagree": 0, "too_close_to_tell": 1}, "on_each_pair's_order": {"agree": 3, "disagree": 0}, "mean_difference": 0.113, "mean_absolute_difference_as_percent_of_the_mean_size": 113.3, "mean_absolute_difference_in_changes_between_members_as_percent_of_their_mean_size": 18.2}, "r²SCAN-D4 against ωB97M-V": {"on_each_member's_sign": {"agree": 0, "disagree": 1, "too_close_to_tell": 2}, "on_each_pair's_order": {"agree": 3, "disagree": 0}, "mean_difference": -0.147, "mean_absolute_difference_as_percent_of_the_mean_size": 146.7, "mean_absolute_difference_in_changes_between_members_as_percent_of_their_mean_size": 31.8}}}, {"quantity": "standard potential against the hydrogen electrode, in V, with no outer waters", "methods_and_checks": ["Single points in def2-TZVPD and SMD water, with any CCSD(T) in a local approximation (DLPNO) and near its basis limit, on B3LYP-D4's structures and vibrations of the lowest forms that a learned potential proposed, at 25 °C. Each species' form was chosen by ωB97M-V, allowing for outer waters, and so needn't be its lowest without them, or in another method. Against 76 potentials that were measured, or follow from measured constants, ωB97M-V's values with no outer waters were 0.47 V off on average (83% of their mean size), with a mean error of +0.43. The other methods' average misses were: PBE0-D3(BJ) 0.36, r²SCAN-D4 0.27, LC-ωPBE-D3(BJ) 0.44, CCSD(T) 0.29 (on 12). Between like-charged cases that differ only in the ion or the ligand, the 104 changes were off by 29% of their measured mean size, and 99% of the 83 of 0.2 V or more had the right sign. Within one oxidation state, the 46 changes were off by 18% of their measured mean size, and 100% of the 35 of 0.2 V or more had the right sign. The check of ωB97M-V, whose marks were 0.3 V, 50% and 85%, was missed."], "members": [{"member": "n = 1", "note": "[Cu(C₂H₃O₂)(H₂O)₅]⁺ + e⁻ ⇌ [Cu(C₂H₃O₂)(H₂O)] + 4 H₂O.", "ωB97M-V": 0.59, "PBE0-D3(BJ)": 0.39, "r²SCAN-D4": 0.11, "LC-ωPBE-D3(BJ)": 0.7}, {"member": "n = 2", "note": "[Cu(C₂H₃O₂)₂(H₂O)₃] + e⁻ ⇌ [Cu(C₂H₃O₂)₂]⁻ + 3 H₂O.", "ωB97M-V": 0.45, "PBE0-D3(BJ)": 0.21, "r²SCAN-D4": -0.04, "LC-ωPBE-D3(BJ)": 0.51}, {"member": "n = 3", "note": "[Cu(C₂H₃O₂)₃(H₂O)₂]⁻ + e⁻ ⇌ [Cu(C₂H₃O₂)₃]²⁻ + 2 H₂O.", "ωB97M-V": -0.09, "PBE0-D3(BJ)": -0.37, "r²SCAN-D4": -0.58, "LC-ωPBE-D3(BJ)": -0.04}], "agreement": {"margin": 0.05, "all methods": {"on_each_member's_sign": {"agree": 1, "disagree": 0, "too_close_to_tell": 2}, "on_each_pair's_order": {"agree": 3, "disagree": 0}}, "PBE0-D3(BJ) against ωB97M-V": {"on_each_member's_sign": {"agree": 3, "disagree": 0}, "on_each_pair's_order": {"agree": 3, "disagree": 0}, "mean_difference": -0.24, "mean_absolute_difference_as_percent_of_the_mean_size": 63.7, "mean_absolute_difference_in_changes_between_members_as_percent_of_their_mean_size": 11.8}, "r²SCAN-D4 against ωB97M-V": {"on_each_member's_sign": {"agree": 2, "disagree": 0, "too_close_to_tell": 1}, "on_each_pair's_order": {"agree": 3, "disagree": 0}, "mean_difference": -0.487, "mean_absolute_difference_as_percent_of_the_mean_size": 129.2, "mean_absolute_difference_in_changes_between_members_as_percent_of_their_mean_size": 1.5}, "LC-ωPBE-D3(BJ) against ωB97M-V": {"on_each_member's_sign": {"agree": 2, "disagree": 0, "too_close_to_tell": 1}, "on_each_pair's_order": {"agree": 3, "disagree": 0}, "mean_difference": 0.0733, "mean_absolute_difference_as_percent_of_the_mean_size": 19.5, "mean_absolute_difference_in_changes_between_members_as_percent_of_their_mean_size": 8.8}}}]}